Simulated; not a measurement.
{"material": "amorphous SiO₂/largely crystalline HfO₂ with an oxide layer of 75% Al and 25% Ti", "family": "dipole layers between amorphous silica and largely crystalline hafnia", "design": {"dopant": "Al", "codopant": "Ti", "share": 25}, "added_cations_1e14_per_cm2": {"Al": 5.44, "Ti": 1.81}, "method": "Learned potentials made this structure. NEP89 quenched the two films, and PET-MAD relaxed them, and then, with every mass set to 25 u, melted the middle of the stack at 5000 K, held it at 3200 K for 4.5 ps, cooled it to 1400 K in 9 ps and then to 100 K, and relaxed it. r²SCAN at 500 eV (PAW, Γ point, dipole correction) then relaxed it for up to 12 steps, towards 0.12 eV/Å. Atoms tagged 0 stayed where the potentials put them, and those tagged 2 moved as one body. The undoped stacks' and crystalline oxides' values were calculated beforehand in the DFT code, with the same PAW files. A threshold shift is the vacuum step of a blank, which is the same stack with a layer of HfO₂, less this stack's.", "check_against_measurements": "This method missed its check: for six elements, differences between mean shifts were 0.32 V off, where 0.25 was allowed and predicting no change gives 0.44. That supports a large change's direction, and not its size. The other quantities are unchecked. Measured with Al alone, in other stacks: +40 mV for each 10¹⁴/cm² (Suarez-Segovia et al., IEEE Electron Device Letters), and +0.12 V for 0.56 nm of its oxide (Zheng et al., IEEE Transactions on Electron Devices, 2022). Measured with Ti alone, in other stacks: about +0.25 V for 1 nm of its oxide (Maeng et al., Applied Physics Letters 96, 082905, 2010).", "limits": "There is no silicon channel, gate metal or fixed charge, and the layer was put at the interface by hand. The potentials have no explicit long-range electrostatics. PET-MAD's energies favour large dipoles more than r²SCAN's do, so it probably exaggerates differences between layers. The slab's free faces can set its gap. The melt's height is fixed by an assumed volume for each oxide, which the added thickness mostly repeats.", "note": "This is one small glass. Its step scatters from glass to glass by 0.6 to 1.2 V, depending on the layer, so only the mean of many is a prediction. A state's shares are as the DFT code divides it among the atoms, and another division would give other shares.", "zero_of_the_shifts": "The blank only adds HfO₂ to HfO₂, which should shift nothing, yet its vacuum step lies 0.26 ± 0.05 V from that of the stack with no layer, for an unknown cause. So the zero of these shifts is unsure by about that much, and those from the blank were mostly more negative than the measured ones.", "threshold_shift_of_all_cells_V": {"mean": 0.167, "standard_error": 0.069, "cells": 128, "mean_from_the_stack_with_no_layer": 0.431}, "r2SCAN": {"vacuum_step_hafnia_less_silica_eV": -1.926, "slab_gap_eV": 3.331, "highest_filled_state_shares": {"O": 0.94, "Si": 0.03, "Hf": 0.01, "Ti": 0.0, "Al": 0.01}, "lowest_empty_state_shares": {"O": 0.2, "Si": 0.0, "Hf": 0.03, "Ti": 0.76, "Al": 0.01}, "threshold_shift_V": 0.135, "largest_force_left_eV_per_angstrom": 0.115, "dopants": {"Al": {"effective_coordination_number": 4.2, "oxygen_bond_angstrom": 1.804, "share_of_its_oxygens_on_Si": 0.1, "share_of_its_oxygens_on_Hf": 0.8}, "Ti": {"effective_coordination_number": 3.77, "oxygen_bond_angstrom": 1.85, "share_of_its_oxygens_on_Si": 0.38, "share_of_its_oxygens_on_Hf": 0.5}}, "Si_O_Si_bridges": 43, "oxygens_on_one_Si": 10, "O_O_bonds": 0}, "structure_from_the_learned_potentials": {"cell_angstrom": [10.5, 10.5, 29.0], "elements": "O O Si O Si O Si O O O O Si O Si O O Si O O O O O O Si O O O O Si O O O Si Si Si O O Si O O Si O Si O O Si Si O O Si O Si Si O Si Si O O O O O O O O O O O Si O O Si Si Hf O O Hf O Hf Hf O O O O O O Hf O Hf O O O O O Hf Hf O Hf Hf O O Hf Hf O O Hf Hf Hf O O Hf O Hf O O O O O O Hf Hf O O O Hf O Hf O O O O O O O O O O O O Hf O O O Hf Hf O Ti Al O Al Ti Al O O O O O O O O Al O Al O O Al", "tags": "111000110001001010101111110011110111101001001100010100001011100110110101222222112212222211212222122111211211212111222212121211211121111121121121111111111111111111111", "positions_angstrom": [[7.123, 2.87, 10.765], [3.374, 5.553, 10.362], [0.278, 6.838, 11.378], [10.055, 2.446, 9.234], [4.059, 4.326, 6.284], [10.076, 6.903, 8.076], [3.122, 6.248, 11.788], [8.214, 1.532, 12.629], [9.13, 8.247, 6.198], [6.52, 6.773, 8.039], [8.006, 0.011, 6.13], [4.354, 8.884, 10.867], [5.602, 4.932, 6.218], [1.937, 6.441, 5.976], [1.081, 7.452, 10.058], [5.473, 0.71, 6.867], [8.46, 3.843, 14.542], [7.048, 4.171, 8.271], [8.062, 4.952, 15.593], [9.766, 10.467, 7.982], [9.081, 0.355, 10.504], [5.52, 8.119, 10.087], [3.409, 9.65, 9.778], [2.975, 0.703, 9.67], [4.906, 3.664, 9.732], [7.725, 6.548, 12.473], [3.003, 5.303, 5.438], [2.064, 6.485, 7.602], [8.659, 0.082, 12.075], [3.448, 7.253, 15.131], [2.095, 3.457, 9.536], [3.871, 5.712, 13.144], [3.913, 1.186, 6.711], [8.112, 6.29, 10.955], [6.486, 3.981, 9.781], [4.818, 9.941, 11.995], [1.535, 6.115, 12.222], [9.46, 9.825, 6.492], [6.875, 5.372, 10.474], [7.665, 1.368, 8.324], [1.809, 9.397, 6.234], [8.074, 7.62, 9.986], [6.841, 5.403, 7.216], [6.835, 9.361, 8.243], [7.535, 9.443, 12.205], [0.902, 2.546, 10.125], [6.793, 7.977, 9.098], [0.389, 10.054, 5.708], [3.007, 0.001, 6.001], [4.364, 0.973, 12.238], [3.948, 2.685, 5.992], [3.464, 4.287, 9.35], [1.074, 7.456, 8.437], [0.328, 6.162, 5.671], [9.141, 1.09, 8.998], [9.542, 6.713, 6.549], [3.2, 1.054, 13.362], [3.537, 4.511, 7.765], [3.856, 1.493, 10.784], [5.575, 1.904, 12.702], [9.659, 5.762, 10.832], [3.166, 1.264, 8.156], [1.465, 8.93, 7.797], [0.531, 3.213, 11.53], [3.5, 7.798, 11.683], [2.218, 7.992, 5.472], [9.569, 10.117, 13.426], [7.007, 2.548, 12.362], [8.254, 5.712, 6.436], [1.452, 1.009, 10.132], [6.946, 0.243, 7.373], [0.47, 3.357, 13.12], [9.892, 8.849, 23.124], [2.888, 2.352, 21.555], [8.137, 4.756, 23.551], [8.14, 0.941, 22.036], [9.886, 2.354, 21.553], [4.639, 0.941, 22.039], [2.964, 7.961, 19.493], [8.167, 1.142, 19.81], [2.888, 7.599, 21.539], [1.14, 9.993, 23.556], [4.657, 9.129, 19.586], [8.143, 9.998, 23.557], [9.89, 5.072, 21.736], [6.39, 8.85, 23.128], [6.388, 10.326, 21.747], [1.141, 6.187, 22.019], [9.76, 4.28, 13.614], [1.356, 1.059, 15.913], [4.636, 9.997, 23.562], [9.911, 4.314, 18.039], [9.895, 7.6, 21.536], [2.89, 3.605, 23.137], [6.389, 3.608, 23.132], [8.137, 2.312, 23.508], [2.729, 2.504, 19.525], [9.888, 3.606, 23.134], [9.891, 10.326, 21.74], [3.05, 1.201, 18.042], [8.097, 0.003, 17.87], [6.425, 2.261, 19.41], [4.641, 2.31, 23.512], [7.168, 6.163, 17.722], [6.223, 7.506, 19.082], [1.14, 0.94, 22.035], [9.849, 2.605, 19.353], [1.156, 6.455, 19.905], [1.139, 7.551, 23.495], [9.943, 7.783, 19.444], [1.14, 4.75, 23.552], [1.308, 5.231, 18.22], [1.066, 3.704, 19.677], [2.768, 6.84, 17.867], [6.39, 5.073, 21.731], [8.142, 7.557, 23.49], [6.385, 2.352, 21.552], [2.891, 5.07, 21.738], [1.312, 0.045, 17.782], [8.14, 6.19, 22.017], [6.394, 7.372, 14.489], [4.641, 4.754, 23.553], [8.376, 6.345, 19.877], [2.889, 8.848, 23.127], [1.112, 1.19, 19.787], [8.286, 8.096, 13.488], [1.135, 2.307, 23.509], [4.653, 6.533, 19.876], [1.099, 9.018, 19.264], [7.977, 3.626, 19.388], [6.392, 7.603, 21.538], [0.169, 9.363, 16.528], [3.128, 4.157, 18.456], [0.522, 1.863, 13.732], [1.856, 3.889, 13.847], [5.641, 3.327, 17.984], [4.643, 7.556, 23.49], [3.161, 9.369, 17.543], [4.306, 4.092, 16.773], [2.889, 10.324, 21.743], [8.209, 8.771, 18.854], [4.582, 1.39, 19.954], [4.64, 6.189, 22.018], [9.847, 0.728, 15.133], [6.161, 0.568, 18.116], [2.081, 5.795, 14.655], [4.902, 6.51, 14.366], [3.736, 2.676, 15.565], [8.369, 5.129, 18.505], [2.348, 2.028, 14.626], [4.439, 0.052, 18.498], [5.329, 5.434, 15.729], [0.734, 6.797, 15.032], [10.038, 7.812, 12.392], [2.238, 4.944, 16.242], [8.609, 7.582, 15.506], [5.403, 7.921, 17.337], [8.199, 10.404, 15.973], [10.314, 6.826, 17.721], [3.742, 7.858, 16.758], [7.236, 3.72, 13.438], [10.209, 7.693, 16.164], [9.881, 1.138, 17.858], [8.877, 2.458, 15.275], [7.126, 6.41, 15.903]]}, "structure_after_r2SCAN": {"cell_angstrom": [10.5, 10.5, 29.0], "elements": "O O Si O Si O Si O O O O Si O Si O O Si O O O O O O Si O O O O Si O O O Si Si Si O O Si O O Si O Si O O Si Si O O Si O Si Si O Si Si O O O O O O O O O O O Si O O Si Si Hf O O Hf O Hf Hf O O O O O O Hf O Hf O O O O O Hf Hf O Hf Hf O O Hf Hf O O Hf Hf Hf O O Hf O Hf O O O O O O Hf Hf O O O Hf O Hf O O O O O O O O O O O O Hf O O O Hf Hf O Ti Al O Al Ti Al O O O O O O O O Al O Al O O Al", "tags": "111000110001001010101111110011110111101001001100010100001011100110110101222222112212222211212222122111211211212111222212121211211121111121121121111111111111111111111", "positions_angstrom": [[7.16, 2.906, 10.762], [3.376, 5.636, 10.284], [0.322, 6.875, 11.36], [10.055, 2.446, 9.234], [4.059, 4.326, 6.284], [10.076, 6.903, 8.076], [3.166, 6.318, 11.71], [8.332, 1.626, 12.615], [9.13, 8.247, 6.198], [6.52, 6.773, 8.039], [8.006, 0.011, 6.13], [4.38, 8.923, 10.836], [5.602, 4.932, 6.218], [1.937, 6.441, 5.976], [1.12, 7.474, 10.05], [5.473, 0.71, 6.867], [8.561, 3.955, 14.5], [7.048, 4.171, 8.271], [8.174, 5.08, 15.54], [9.766, 10.467, 7.982], [9.12, 0.377, 10.486], [5.524, 8.095, 10.093], [3.444, 9.689, 9.755], [3.01, 0.742, 9.675], [4.926, 3.734, 9.771], [7.789, 6.61, 12.46], [3.003, 5.303, 5.438], [2.064, 6.485, 7.602], [8.744, 0.165, 12.06], [3.594, 7.399, 14.941], [2.126, 3.479, 9.53], [3.985, 5.779, 13.024], [3.913, 1.186, 6.711], [8.161, 6.329, 10.943], [6.511, 4.018, 9.789], [4.906, 9.966, 11.949], [1.595, 6.16, 12.198], [9.46, 9.825, 6.492], [6.927, 5.404, 10.476], [7.665, 1.368, 8.324], [1.809, 9.397, 6.234], [8.094, 7.654, 9.973], [6.841, 5.403, 7.216], [6.835, 9.361, 8.243], [7.585, 9.565, 12.207], [0.915, 2.581, 10.101], [6.793, 7.977, 9.098], [0.389, 10.054, 5.708], [3.007, 0.001, 6.001], [4.47, 1.003, 12.181], [3.948, 2.685, 5.992], [3.484, 4.318, 9.343], [1.074, 7.456, 8.437], [0.328, 6.162, 5.671], [9.141, 1.09, 8.998], [9.542, 6.713, 6.549], [3.27, 1.08, 13.265], [3.537, 4.511, 7.765], [3.964, 1.524, 10.731], [5.675, 1.916, 12.698], [9.706, 5.8, 10.821], [3.166, 1.264, 8.156], [1.465, 8.93, 7.797], [0.522, 3.331, 11.457], [3.482, 7.88, 11.66], [2.218, 7.992, 5.472], [9.713, 10.201, 13.341], [7.09, 2.603, 12.36], [8.254, 5.712, 6.436], [1.503, 1.061, 10.183], [6.946, 0.243, 7.373], [0.545, 3.489, 13.039], [10.123, 9.056, 22.907], [3.119, 2.559, 21.339], [8.368, 4.963, 23.334], [8.372, 1.148, 21.819], [10.118, 2.561, 21.336], [4.87, 1.148, 21.822], [3.184, 8.142, 19.276], [8.386, 1.328, 19.608], [3.12, 7.806, 21.322], [1.371, 10.2, 23.339], [4.856, 9.34, 19.401], [8.374, 10.205, 23.34], [10.122, 5.279, 21.52], [6.622, 9.057, 22.911], [6.62, 10.533, 21.53], [1.373, 6.394, 21.802], [9.852, 4.41, 13.573], [1.529, 1.205, 15.771], [4.868, 10.204, 23.345], [10.116, 4.488, 17.833], [10.126, 7.807, 21.32], [3.122, 3.812, 22.92], [6.621, 3.815, 22.915], [8.369, 2.519, 23.291], [2.954, 2.691, 19.314], [10.12, 3.813, 22.918], [10.123, 10.533, 21.524], [3.272, 1.382, 17.836], [8.302, 0.161, 17.682], [6.64, 2.438, 19.189], [4.872, 2.517, 23.296], [7.31, 6.33, 17.591], [6.427, 7.712, 18.894], [1.371, 1.148, 21.818], [10.053, 2.793, 19.13], [1.385, 6.644, 19.701], [1.371, 7.758, 23.278], [10.16, 7.958, 19.24], [1.372, 4.957, 23.336], [1.515, 5.405, 18.022], [1.281, 3.871, 19.449], [2.962, 7.022, 17.652], [6.621, 5.28, 21.514], [8.374, 7.764, 23.273], [6.616, 2.559, 21.335], [3.123, 5.277, 21.522], [1.518, 0.223, 17.62], [8.372, 6.397, 21.8], [6.496, 7.541, 14.402], [4.873, 4.961, 23.336], [8.629, 6.506, 19.673], [3.121, 9.055, 22.91], [1.333, 1.377, 19.569], [8.352, 8.2, 13.425], [1.367, 2.514, 23.292], [4.861, 6.731, 19.671], [1.308, 9.2, 19.074], [8.184, 3.801, 19.171], [6.623, 7.81, 21.321], [0.314, 9.528, 16.386], [3.358, 4.352, 18.276], [0.614, 1.986, 13.625], [1.964, 3.995, 13.715], [5.848, 3.464, 17.747], [4.875, 7.764, 23.273], [3.367, 9.542, 17.348], [4.479, 4.201, 16.573], [3.121, 10.532, 21.526], [8.411, 8.935, 18.666], [4.803, 1.583, 19.743], [4.872, 6.396, 21.801], [9.999, 0.859, 15.017], [6.374, 0.729, 17.922], [2.214, 5.938, 14.496], [5.038, 6.635, 14.199], [3.904, 2.8, 15.358], [8.57, 5.302, 18.286], [2.482, 2.152, 14.476], [4.652, 0.234, 18.283], [5.463, 5.578, 15.567], [0.895, 6.969, 14.88], [10.098, 7.872, 12.351], [2.388, 5.064, 16.065], [8.745, 7.7, 15.416], [5.586, 8.097, 17.151], [8.337, 10.504, 15.798], [10.522, 6.985, 17.536], [3.935, 8.033, 16.544], [7.313, 3.79, 13.424], [10.367, 7.859, 15.999], [10.076, 1.298, 17.652], [9.005, 2.581, 15.231], [7.244, 6.557, 15.785]]}, "run_times": ["melt and quench of 2 cells with the learned potential PET-MAD, 64 runs (165 atoms): 2,324 to 6,083 s each on 4 vCPUs (AMD EPYC, Intel Xeon).", "r²SCAN relaxation, 128 runs (165 atoms): 109 to 715 s each on 16 vCPUs (AMD EPYC, Intel Xeon).", "HSE06 single point, 4 runs (165 atoms): 461 to 932 s each on 16 vCPUs (AMD EPYC, Intel Xeon)."]}